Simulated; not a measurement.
{"series": "Mg in place of Ni at the grain boundaries of NiAl (CsCl type)", "what_changes": "the boundary", "about": "These values are gathered from the members' own records, and the series may have further members that aren't given here. A pair of members is compared in the methods that have both. The methods disagree on it if two put it in opposite orders, each by more than any stated margin, and it's otherwise too close to tell if one is within that margin. Signs are counted likewise. A percentage is null where the mean size is within the margin. Agreement between methods doesn't show that they're right.", "quantities": [{"quantity": "segregation energy, in eV: the guest's lowest form at the boundary less its lowest in the bulk, so negative where it's bound", "methods_and_checks": ["r²SCAN relaxations, from a learned potential's search, with the other methods as single points on those structures, scaled to their own lattices. They're at 0 K, with one guest in a small periodic cell. A guest is kept to its named sort of site, in the bulk too, though it may prefer another. In our tests on 6 cases in conducting compounds, twice the area moved the lowest segregation energy by 0.03 eV on average (3% of the mean size, and at most 0.05 eV), and the change in the work of separation by 0.02 eV on average (2% of the mean size, and at most 0.03 eV). Harder searches on other potentials found a form over 0.05 eV lower, in the bulk or at the boundary, in 1 of 20 random cases, and on the faces in 1 of 20. The wider cells were of NiAl, RuAl and TiN, the searches were in those, ZrN and TaN, and neither had a silicide or an antisite. Too few measurements could be compared to pass or fail our segregation energies in conducting compounds. Against the only one, a loosely measured free energy in NiAl, r²SCAN bound the guest too strongly, by 438% of the measured size."], "members": [{"member": "Σ3 (112)[1-10] symmetric tilt boundary", "r²SCAN": -0.47, "PBEsol": -0.47, "RPBE": -0.43}, {"member": "Σ3 (111)[1-10] symmetric tilt boundary", "r²SCAN": -0.32, "PBEsol": -0.33, "RPBE": -0.33}, {"member": "Σ9 (221)[1-10] symmetric tilt boundary", "r²SCAN": -0.63, "PBEsol": -0.62, "RPBE": -0.58}, {"member": "Σ5 (310)[001] symmetric tilt boundary", "r²SCAN": -1.13, "PBEsol": -1.16, "RPBE": -1.07}], "agreement": {"margin": 0.05, "all methods": {"on_each_member's_sign": {"agree": 4, "disagree": 0}, "on_each_pair's_order": {"agree": 6, "disagree": 0}}, "PBEsol against r²SCAN": {"on_each_member's_sign": {"agree": 4, "disagree": 0}, "on_each_pair's_order": {"agree": 6, "disagree": 0}, "mean_difference": -0.0075, "mean_absolute_difference_as_percent_of_the_mean_size": 2.0, "mean_absolute_difference_in_changes_between_members_as_percent_of_their_mean_size": 5.0}, "RPBE against r²SCAN": {"on_each_member's_sign": {"agree": 4, "disagree": 0}, "on_each_pair's_order": {"agree": 6, "disagree": 0}, "mean_difference": 0.035, "mean_absolute_difference_as_percent_of_the_mean_size": 6.3, "mean_absolute_difference_in_changes_between_members_as_percent_of_their_mean_size": 8.5}}}, {"quantity": "change in the ideal work of separation, in eV for each guest, when the boundary is parted into two free faces, with the guest in its lowest form on or just under either face", "methods_and_checks": ["r²SCAN relaxations, from a learned potential's search, with the other methods as single points on those structures, scaled to their own lattices. They're at 0 K, with one guest in a small periodic cell. A guest is kept to its named sort of site, in the bulk too, though it may prefer another. In our tests on 6 cases in conducting compounds, twice the area moved the lowest segregation energy by 0.03 eV on average (3% of the mean size, and at most 0.05 eV), and the change in the work of separation by 0.02 eV on average (2% of the mean size, and at most 0.03 eV). Harder searches on other potentials found a form over 0.05 eV lower, in the bulk or at the boundary, in 1 of 20 random cases, and on the faces in 1 of 20. The wider cells were of NiAl, RuAl and TiN, the searches were in those, ZrN and TaN, and neither had a silicide or an antisite. Too few measurements could be compared to pass or fail our changes to cohesion in conducting compounds. r²SCAN had the right sign for 0 of 2 guests that mechanical tests find to strengthen NiAl's boundaries, or for 2 of 2 with the guest left where the cut finds it. No other compound was checked."], "members": [{"member": "Σ3 (112)[1-10] symmetric tilt boundary", "r²SCAN": -1.93, "PBEsol": -1.97, "RPBE": -1.53}, {"member": "Σ3 (111)[1-10] symmetric tilt boundary", "note": "So its faces are metastable, and the value of a guest that disturbs them is unsure by up to about 0.7 eV.", "r²SCAN": -2.42, "PBEsol": -2.46, "RPBE": -1.98}, {"member": "Σ9 (221)[1-10] symmetric tilt boundary", "r²SCAN": -1.94, "PBEsol": -2.01, "RPBE": -1.63}, {"member": "Σ5 (310)[001] symmetric tilt boundary", "note": "In r²SCAN, on the faces, the cell without the guest is magnetic, which may be an artefact.", "r²SCAN": -1.73, "PBEsol": -1.76, "RPBE": -1.39}], "agreement": {"margin": 0.05, "all methods": {"on_each_member's_sign": {"agree": 4, "disagree": 0}, "on_each_pair's_order": {"agree": 5, "disagree": 0, "too_close_to_tell": 1}}, "PBEsol against r²SCAN": {"on_each_member's_sign": {"agree": 4, "disagree": 0}, "on_each_pair's_order": {"agree": 5, "disagree": 0, "too_close_to_tell": 1}, "mean_difference": -0.045, "mean_absolute_difference_as_percent_of_the_mean_size": 2.2, "mean_absolute_difference_in_changes_between_members_as_percent_of_their_mean_size": 5.8}, "RPBE against r²SCAN": {"on_each_member's_sign": {"agree": 4, "disagree": 0}, "on_each_pair's_order": {"agree": 5, "disagree": 0, "too_close_to_tell": 1}, "mean_difference": 0.372, "mean_absolute_difference_as_percent_of_the_mean_size": 18.6, "mean_absolute_difference_in_changes_between_members_as_percent_of_their_mean_size": 21.6}}}]}